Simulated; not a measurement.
{"formula": "La2Ni3P", "space_group": "Fmmm", "property": "relaxed structure and formation energy", "method": {"name": "r²SCAN", "program": "dft", "known_error": "On alloys and other crystals with few anions or none in our tests, it missed measured formation enthalpies by 0.05 eV per atom and volumes by 1.5% on average. Its competing phases and elements may have used any of our builds. Put on one zero, their energies agreed within 0.13 meV per atom in nine of ten, but about one magnetic run in fifty ended in another state."}, "notes": ["A learned potential took the relaxation's first steps, and DFT finished it. No distortion of lower symmetry was looked for, except any that an order of spins or orbitals brings, so the crystal may be unstable against one.", "The hull is built from a list of measured and predicted phases of these elements, in the same method. Most of those were relaxed by a learned potential and then loosely by DFT, which in a few left the potential's cell as it was.", "In our tests the cohesive energies of 22 transition metals missed by 0.4 eV per atom on average, and a compound carries its elements' errors in proportion.", "The states at the Fermi level are averaged over about 0.1 eV.", "A label such as La1 counts that element's sites, in the structure's order.", "The formation energy is relative to double hcp La, ferromagnetic fcc Ni and black P (measured enthalpies usually start from red P or else from white P, which lies higher).", "Our list of phases has no other structure of this formula, so none was compared."], "values": {"formation_energy_eV_per_atom": -0.708, "energy_above_hull_meV_per_atom": 76, "cohesive_energy_eV_per_atom": 4.91, "band_gap_eV": 0.0, "states_at_fermi_level_per_eV_per_atom": 0.59, "unenhanced_sommerfeld_coefficient_mJ_per_K2_per_mol_of_atoms": 1.38, "density_g_per_cm3": 7.0, "volume_Å3_per_atom": 19.18, "magnetic_order": "none", "dimensions_of_bonding": 3, "is_polar": false, "nearest_neighbours_Å": {"Ni–P": 2.26, "La–Ni": 3.07}, "neighbours": {"La1": "8 Ni (4 at 3.07 and 4 at 3.08 Å), 4 P at 3.10 Å and 8 La (2 at 4.03, 4 at 4.04 and 2 at 4.08 Å)", "La2": "10 Ni at 3.11 Å, 2 P at 3.14 Å and 7 La (1 at 3.95 and 6 at 4.04 Å)", "Ni1": "1 P at 2.26 Å, 2 Ni at 2.40 Å and 6 La (4 at 3.07 and 2 at 3.11 Å)", "Ni2": "1 P at 2.26 Å, 2 Ni at 2.39 and 2.40 Å and 6 La (2 at 3.08 and 4 at 3.11 Å)", "P": "3 Ni at 2.26 Å and 6 La (4 at 3.10 and 2 at 3.14 Å)"}, "lowest_mixture_of_other_formulas": [{"formula": "La2Ni7", "space_group": "P6_3/mmc", "share_of_atoms": 0.441, "formation_energy_eV_per_atom": -0.257, "structure_is_from": "the Materials Project"}, {"formula": "LaP", "space_group": "Fm-3m", "share_of_atoms": 0.333, "formation_energy_eV_per_atom": -1.823, "structure_is_from": "the Materials Project"}, {"formula": "La7Ni16", "space_group": "I-42m", "share_of_atoms": 0.226, "formation_energy_eV_per_atom": -0.278, "structure_is_from": "the Materials Project"}], "energy_above_that_mixture_meV_per_atom": 76}, "structure": {"cell": {"a": 8.164, "b": 8.067, "c": 13.979}, "sites": [["La", "8f", 0.25, 0.25, 0.25], ["La", "8g", 0.2421, 0, 0], ["Ni", "8i", 0, 0, 0.1719], ["Ni", "16m", 0, 0.2425, 0.4145], ["P", "8i", 0, 0, 0.3335]], "relaxed_in": "r²SCAN", "before_relaxation": {"source": "a calculated one from the Alexandria database", "space_group": "Fmmm", "cell": {"a": 8.113, "b": 8.129, "c": 14.089}, "sites": [["La", "8f", 0.25, 0.25, 0.25], ["La", "8g", 0.2437, 0, 0], ["Ni", "8i", 0, 0, 0.172], ["Ni", "16m", 0, 0.2419, 0.4143], ["P", "8i", 0, 0, 0.3334]]}}, "notes_on_the_results": {"notes": ["Through its 4 P, La1 shares edges with 4 La, and corners with 12 La (La–P–La 81 to 136°). Through its 2 P, La2 shares an edge with 1 La, and corners with 8 La (La–P–La 81 to 136°). That count leaves out Ni.", "No lower state came from starting with parallel or opposed spins."]}, "run_times": {"relaxation_and_ground_state": ["The learned potential PET-OMat, first guess at the structure, which DFT may not use (12 atoms): 7 s on 4 vCPUs (Intel Xeon).", "r²SCAN single point, 8 runs (12 atoms): from 10 s (144 k-points, light settings) to 42 s (144 k-points, spin-polarised, light settings) on 4 vCPUs, summing to 3.1 min.", "r²SCAN single point, 3 runs: from 9 s (12 atoms, 400 k-points) to 15 s (24 atoms, 72 k-points, spin-polarised, light settings) on 16 vCPUs, summing to 37 s.", "r²SCAN relaxation (12 atoms, 192 k-points, 5 steps): 10 s on 16 vCPUs (AMD EPYC).", "r²SCAN single point with band energies (12 atoms, 180 k-points, bands at 160 k-points): 21 s on 16 vCPUs (AMD EPYC).", "Together these used 31 vCPU-minutes."]}}